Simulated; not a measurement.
{"formula": "TiN", "space_group": "Fm-3m", "property": "the bulk modulus, at the volume where the RPA's energy is least", "method": {"name": "the RPA on the bulk modulus, starting from the crystal as relaxed in r²SCAN", "program": "VASP 6.6.1; our DFT code", "by_quantity": ["bulk modulus: RPA"], "in_general": "Exact exchange plus correlation in the random-phase approximation (RPA), on r²SCAN's orbitals, at five volumes, without vibrations. The ground state's own method gives the curve's shape. Against measurements listed by Goldzak et al. (2022) and Levämäki et al. (2014), it missed on average by 2% for seven simple insulators, 4% for ten nonmagnetic transition metals and 7% for five soft metals. r²SCAN missed by 3, 8 and 6%. VASP gives the exchange and correlation energies, or our DFT code for a soft metal, and in a check the other repeats them. Our own scripts choose the cells, combine and extrapolate the runs, and fit the curve.", "caveats": ["The error is judged from the energies' scatter and their changes with the settings, and from the error of the volume, on which a modulus depends steeply. It leaves out the RPA's own error."]}, "notes": ["VASP calculated the energy by the RPA, with exact exchange, on r²SCAN's orbitals, at 7.76, 8.58, 9.48, 10.47 and 11.58 Å³ per atom.", "The error is judged from the energies' scatter and their changes with the settings, and from the error of the volume, on which a modulus depends steeply. It leaves out the RPA's own error. The calculations went as far as 216 k-points."], "structure": {"cell": {"a": 4.232}, "sites": [["Ti", "4a", 0, 0, 0], ["N", "4b", 0.5, 0.5, 0.5]], "relaxed_in": "r²SCAN", "starting_structure": "a measured one from the Crystallography Open Database"}, "values": {"bulk_modulus_by_the_RPA_in_GPa": 284}, "notes_on_the_results": {"notes": ["Bulk modulus by the RPA: 284 ± 19 GPa, at zero pressure and without vibrations. That is at 9.53 Å³ per atom, where its energy is least.", "From the same cells r²SCAN gives 296 GPa, at its own 9.48 Å³ per atom. The two methods' own moduli differ by no more than the error, so this doesn't settle which is the larger.", "At those volumes the RPA's energy lies 411, 98, 0, 65 and 275 meV per atom above the lowest of them, and r²SCAN's figures are 405, 94, 0, 81 and 302.", "r²SCAN's curve is scaled and tilted to fit the RPA's energies, which scatter about it by 2.6 meV per atom. The symmetry is kept, so nothing here tests whether the crystal is stable."], "on_the_method": {"uncertainty_of_the_calculation": {"bulk modulus": "18 GPa"}}}, "run_times": {"this_calculation": ["Our DFT code, r²SCAN relaxation in a fixed cell, 5 runs (2 atoms, 22×22×22 k-mesh, 1 step): 4 to 7 s each on 4 vCPUs, summing to 26 s."]}}